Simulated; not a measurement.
{"subject": "Segregation of O to the coincidence interface of Ru(0001) with Si-terminated 3C-SiC(111)", "series": ["Guests at the coincidence interface of Ru(0001) with Si-terminated 3C-SiC(111), in which the guest changes", "O at the interfaces of Ru (hcp), in which the other material or the faces that meet changes"], "method": "Plane-wave PAW r²SCAN, at a cutoff of 540 eV, with no spin–orbit coupling, zero-point energy or entropy. The periodic cell has 156 sites and one guest for every 0.76 nm² of the interface, 9.4 Å from its images. Its size is fixed, and its second interface, whose atoms are held, is 14.8 Å away across the Ru. The learned potential PET-MAD proposed forms at the interface from 48 starts. r²SCAN relaxed 5 of those forms, mostly the likeliest to be lowest. The perfect crystal, in a cell of 96 sites, was searched likewise. The starts had the guest both on sites and in holes, and an atom that it replaces goes to the perfect crystal. A guest beside a vacancy wasn't tried, and a large one may lie lower there. Nor was it tried on the sites of the SiC or inside that, where it may lie lower. Relaxations ran to 0.015 eV/Å, looser than the program's default, on 6 k-points with a Gaussian smearing of 0.25 eV. Each energy is a single point on 31 k-points, at a smearing of 0.15 eV, with a search for lower electronic states, extrapolated to no smearing. In those the program solves a few k-points and interpolates to the rest, which isn't its default, and the search's trials take a coarser mesh. The other cells' meshes are about as dense. The other methods are such single points on r²SCAN's lowest structures, scaled to their own volume of Ru: PBEsol (510 eV, lengths × 0.9954) and RPBE (510 eV, lengths × 1.0116). Neighbours are an element's atoms up to 1.25 times as far as its nearest. A segregation energy is a form's energy less that of the guest's lowest form in the perfect crystal, so a negative one means that the interface binds it. Whether the guest would dissolve or precipitate isn't tested.", "known_errors": "In our tests on 6 cases at interfaces, twice the area moved the lowest segregation energy by 0.04 eV on average (8% of the mean size, and at most 0.11 eV), and the change in the work of separation by 0.07 eV on average (8% of the mean size, and at most 0.18 eV). Harder searches on other potentials found a form over 0.05 eV lower, in the bulk or at the interface, in none of 20 random cases, and on the faces in 4 of 20. None of those tests had a compound wire or SiO2. ", "lab_check": "Too few measurements could be compared to pass or fail our segregation energies at interfaces. Against the only one, a loosely measured enthalpy at Al's interface with Al₂O₃, r²SCAN bound the guest too weakly, by 57% of the measured size.", "clean_interface": {"method": "r²SCAN", "surface_cells_of_wire_and_partner": [4, 3], "angle_between_their_shortest_lattice_vectors_deg": 30.0, "wire_strain_percent": 0, "partner_principal_strains_percent": [1.4, 1.4], "wire_thickness_A": 14.8, "partner_thickness_A": 10.3, "wire_atoms_in_a_full_layer": 12, "wire_atoms_added_at_the_interface": 0, "wires_outer_layers": [{"atoms": 12, "spacing_from_the_partners_first_layer_A": 2.27}], "pairs_across_the_interface": {"Ru-C": {"shortest_A": 2.71}, "Ru-Si": {"shortest_A": 2.44, "within_3.08_A": {"pairs_per_nm2": 23.7, "mean_A": 2.65}}}, "work_of_separation_J_m2": 4.11, "work_of_parting_one_layer_within_the_wire_J_m2": 5.15, "found_by": "learned potentials' searches over translations and the number of the wire's atoms, with the lowest forms relaxed in r²SCAN. The orientation and termination were chosen, and the interface was kept sharp."}, "in_the_perfect_crystal": [{"form": "interstitial", "r²SCAN": {"nearest_site_of_the_clean_cell_A": 1.49, "guest_to_neighbours_A": {"Ru": [1.87, 1.9, 1.91, 1.91]}, "guest_Voronoi_volume_A3": 9.8, "largest_move_of_the_host_A": 0.38, "guest_Bader_charge_e": -0.98, "guest_Hirshfeld_moment_muB": 0.0}, "PBEsol": {"guest_Hirshfeld_moment_muB": 0.0}, "RPBE": {"guest_Hirshfeld_moment_muB": 0.0}}, {"form": "in place of Ru", "r²SCAN": {"site_without_the_guest": {"neighbours": "12 Ru at a mean 2.67 Å", "Voronoi_volume_A3": 13.5}, "guest_off_that_site_A": 1.0, "guest_to_neighbours_A": {"Ru": [1.97, 1.97, 1.97]}, "guest_Voronoi_volume_A3": 13.0, "largest_move_of_the_host_A": 0.05, "guest_Bader_charge_e": -0.89, "guest_Hirshfeld_moment_muB": 0.0, "above_the_lowest_eV": 0.29}}], "at_the_interface": [{"form": "interstitial, 0.1 Å from the plane", "such_places_per_nm2": 11.84, "r²SCAN": {"nearest_site_of_the_clean_cell_A": 1.44, "guest_to_neighbours_A": {"Si": [1.69], "Ru": [1.96, 2.02, 2.08]}, "guest_Voronoi_volume_A3": 10.3, "largest_move_of_the_host_A": 0.38, "guest_Bader_charge_e": -1.31, "guest_Hirshfeld_moment_muB": 0.0, "segregation_energy_eV": -2.77}, "PBEsol": {"guest_Hirshfeld_moment_muB": 0.0}, "RPBE": {"guest_Hirshfeld_moment_muB": 0.0}}, {"form": "interstitial, on the plane", "such_places_per_nm2": 11.84, "r²SCAN": {"nearest_site_of_the_clean_cell_A": 1.43, "guest_to_neighbours_A": {"Si": [1.67], "Ru": [1.98, 2.04, 2.11]}, "guest_Voronoi_volume_A3": 10.3, "largest_move_of_the_host_A": 0.38, "guest_Bader_charge_e": -1.35, "guest_Hirshfeld_moment_muB": 0.0, "segregation_energy_eV": -2.36}}, {"form": "in place of Ru, 0.4 Å from the plane", "such_places_per_nm2": 11.84, "r²SCAN": {"site_without_the_guest": {"neighbours": "1 Si at a mean 2.44 Å and 9 Ru at a mean 2.67 Å", "Voronoi_volume_A3": 14.2}, "guest_off_that_site_A": 1.28, "guest_to_neighbours_A": {"Si": [1.66], "Ru": [2.03, 2.12]}, "guest_Voronoi_volume_A3": 14.1, "largest_move_of_the_host_A": 0.19, "guest_Bader_charge_e": -1.34, "guest_Hirshfeld_moment_muB": 0.0, "segregation_energy_eV": -2.3}}, {"form": "interstitial, 0.9 Å from the plane, towards the SiC", "such_places_per_nm2": 11.84, "r²SCAN": {"nearest_site_of_the_clean_cell_A": 0.93, "guest_to_neighbours_A": {"C": [1.45], "Si": [1.64]}, "guest_Voronoi_volume_A3": 10.3, "largest_move_of_the_host_A": 0.8, "guest_Bader_charge_e": -1.4, "guest_Hirshfeld_moment_muB": 0.0, "segregation_energy_eV": -1.43}}, {"form": "interstitial, 0.9 Å from the plane, towards the SiC", "such_places_per_nm2": 11.84, "r²SCAN": {"nearest_site_of_the_clean_cell_A": 0.92, "guest_to_neighbours_A": {"C": [1.45], "Si": [1.64]}, "guest_Voronoi_volume_A3": 10.3, "largest_move_of_the_host_A": 0.82, "guest_Bader_charge_e": -1.4, "guest_Hirshfeld_moment_muB": 0.0, "segregation_energy_eV": -1.39}}], "lowest_form": {"segregation_energy_eV": {"r²SCAN": -2.77, "PBEsol": -2.62, "RPBE": -2.59}, "agreement": "The methods agree on the sign. In r²SCAN, PBEsol and RPBE the interface binds the guest. They span 0.18 eV, or 6% of the largest."}, "cohesion": {"method": "The cell is parted between its two materials by 13 Å of vacuum, with a dipole correction, and relaxed. The change in the work of separation is the guest's energy on the faces less that in its lowest form at the interface (Rice and Wang's measure), so a positive one strengthens it and a negative one embrittles it. This is ideal brittle parting, with no plasticity, and it matters only as far as the guest gathers there. r²SCAN relaxed 3 of the potential's forms on the faces. The two materials stay joined at the cell's second interface.", "lab_check": "This sort missed its lab check, of the sign of a guest's effect on adhesion. With the guest in the lowest form that counted on either face, r²SCAN (in some cases r²SCAN+rVV10) had the right sign in 12 of 13 cases where it lowers a measured adhesion, and in 6 of 11 where it raises one (3 of 11 before we found values on oxides' faces unsound, and stopped counting them). With the guest kept on the wire's face those were 9 of 13 and 9 of 11. Most of the measurements are loose, and a bare face can be far more reactive than a real one.", "doubts": ["Some of these results are doubtful; see the notes after them."], "with_the_guest_on_the_face_of_the_wire": {"form": "added, 1.2 Å beyond the outermost plane of the face of Ru", "r²SCAN": {"guest_to_neighbours_A": {"Ru": [1.99, 1.99, 1.99]}, "largest_move_of_the_host_A": 0.12, "guest_Bader_charge_e": -0.92, "guest_Hirshfeld_moment_muB": 0.0, "change_in_work_function_eV": 0.09, "segregation_energy_eV": -4.3}, "PBEsol": {"guest_Hirshfeld_moment_muB": 0.0}, "RPBE": {"guest_Hirshfeld_moment_muB": 0.0}, "change_in_work_of_separation_eV_per_guest": {"r²SCAN": -1.52, "PBEsol": -1.84, "RPBE": -1.65}, "at_this_coverage": {"r²SCAN": {"J_m2": -0.32, "percent_of_the_clean_work": -7.8}}, "agreement": "The methods agree on the sign. In r²SCAN, PBEsol and RPBE it lowers the work of this parting, which isn't the easiest. They span 0.32 eV, or 17% of the largest."}, "with_the_guest_on_the_face_of_the_other_material": {"form": "added, 1.2 Å beyond the outermost plane of the face of SiC", "r²SCAN": {"guest_to_neighbours_A": {"Si": [1.77, 1.77], "C": [2.4, 2.8, 2.8]}, "largest_move_of_the_host_A": 0.28, "guest_Bader_charge_e": -1.6, "guest_Hirshfeld_moment_muB": 0.05, "change_in_work_function_eV": -0.02, "segregation_energy_eV": -4.92}, "PBEsol": {"guest_Hirshfeld_moment_muB": 0.05}, "RPBE": {"guest_Hirshfeld_moment_muB": 0.05}, "change_in_work_of_separation_eV_per_guest": {"r²SCAN": -2.15, "PBEsol": -2.68, "RPBE": -2.45}, "at_this_coverage": {"r²SCAN": {"J_m2": -0.45, "percent_of_the_clean_work": -11.0}}, "agreement": "The methods agree on the sign. In r²SCAN, PBEsol and RPBE it lowers the work of separation of the interface. They span 0.53 eV, or 20% of the largest."}, "notes_on_the_results": {"doubts": ["In r²SCAN, PBEsol and RPBE, on the faces, the cell without the guest is magnetic, and the guest can change its moments."]}}, "structure": {"about": "The lowest form at the interface, relaxed in r²SCAN, in Å, from the guest outwards. The interface is normal to z.", "cell": [[8.113, 4.684, 0.0], [-8.113, 4.684, 0.0], [0.0, 0.0, 25.065]], "atoms": "O 0.00 0.00 0.00; Si -0.48 0.01 1.62; Ru -1.33 -0.87 -1.14; Ru 0.17 1.71 -1.06; Ru 1.61 -0.85 -1.00; C 0.38 1.61 2.01; C 0.37 -1.58 2.05; Si 2.15 -1.52 1.31; Si 2.21 1.58 1.33; C -2.31 0.01 1.98; Ru 0.18 0.00 -3.16; Ru -2.58 1.57 -1.09; Ru 0.14 -3.16 -1.06; Ru 2.85 1.57 -1.05; Si -0.51 -3.12 1.30; Si -0.56 3.16 1.31; C 3.05 0.01 2.00; Si -3.19 1.57 1.26; Si -3.27 -1.50 1.27; Ru -2.55 0.00 -3.15; Ru -3.85 -0.83 -1.05; Ru -1.16 2.35 -3.14; Ru -1.17 -2.37 -3.13; Ru -2.54 -3.14 -0.97; Ru -1.15 3.87 -1.05; Ru 1.55 -2.34 -3.09; Ru 1.55 2.34 -3.13; Si 0.35 1.60 3.89; Si 0.35 -1.58 3.90; Ru 2.88 -0.01 -3.11; C -2.36 -3.12 1.84; C -2.36 3.13 1.98; Ru 4.24 -0.77 -1.04; Si -2.37 0.01 3.87; C 1.23 0.01 4.49; Si 3.03 0.01 3.86; C -1.48 -1.57 4.46; C -1.46 1.58 4.47; Si 4.82 -0.05 1.27; Ru -1.16 -0.79 -5.24; Si -2.38 -3.12 3.79; Ru 0.21 1.56 -5.24; Ru -3.86 -2.35 -3.13; Si -2.37 3.13 3.85; Ru 1.55 -0.79 -5.23; Ru -3.88 2.34 -3.14; Ru -5.22 1.56 -0.95; C -5.05 1.56 1.84; C 1.25 -3.13 4.47; C 1.24 3.14 4.49; C -5.05 -1.54 1.99; Ru -2.50 1.56 -5.26; Ru -5.24 0.00 -3.11; C -4.18 0.02 4.45; Ru 0.22 -3.12 -5.25; Si -5.99 -0.05 1.27; C 3.93 -1.57 4.45; C 3.94 1.57 4.46; Ru 2.92 1.56 -5.25; Ru 5.58 0.00 -3.11; Si 1.21 0.01 6.36; Si -5.07 1.56 3.80; Si -5.07 -1.55 3.86; Ru -3.87 -0.78 -5.24; Ru -2.50 -3.13 -5.24; Ru -1.16 3.91 -5.24; Ru -6.58 -0.76 -1.04; Si -1.50 -1.57 6.35; Si -1.49 1.57 6.35; Ru 4.25 -0.79 -5.23; C -0.61 -0.01 6.96; Si 1.23 -3.12 6.36; Si 1.21 3.13 6.36; Ru 0.22 -0.01 -7.38; C 2.10 -1.54 6.96; C 2.13 1.57 6.96; Ru -5.21 1.56 -5.23; Si -4.20 0.02 6.34; Si 3.91 -1.57 6.34; Si 3.92 1.57 6.34; C -0.58 -3.12 6.96; C -0.60 3.15 6.96; Ru -2.49 0.00 -7.36; Ru -1.13 -2.35 -7.37; Ru -1.13 2.34 -7.37; C -3.28 1.57 6.96; C -3.31 -1.54 6.96; Ru 1.57 -2.34 -7.37; Ru 1.58 2.34 -7.37; Ru 2.93 0.00 -7.36; C 6.63 0.02 4.45; C -7.76 0.00 2.00; Ru -6.56 -0.79 -5.23; C 4.80 -0.01 6.95; Ru -7.93 -0.01 -3.14; Ru -3.83 2.34 -7.38; Ru -3.84 -2.34 -7.38; Si -7.78 0.01 3.86; Si -0.61 0.01 8.85; Ru -5.19 0.00 -7.37; Si 6.61 0.01 6.34; C -6.01 -0.01 6.97; Si 2.07 1.57 8.85; Si 2.08 -1.57 8.85; Ru 5.63 -0.01 -7.37; Si -0.62 3.12 8.85; Si -0.63 -3.12 8.85; C 0.28 1.57 9.33; Si -3.32 -1.57 8.85; Si -3.34 1.57 8.85; Ru -1.11 -0.78 -9.50; Ru 0.24 1.56 -9.49; C 0.28 -1.56 9.50; Ru 1.60 -0.78 -9.50; C -2.42 0.00 9.54; Ru -2.46 1.56 -9.51; C 2.98 0.00 9.54; Ru 0.24 -3.13 -9.51; Si 4.79 0.01 8.85; Ru 2.95 1.56 -9.51; C -2.42 -3.12 9.33; Ru -3.81 -0.78 -9.51; C -2.42 3.13 9.50; Ru -2.46 -3.12 -9.49; Ru -1.11 3.90 -9.51; Ru 4.30 -0.78 -9.51; Si -6.02 0.01 8.85; C -5.13 1.56 9.33; Ru -7.89 0.00 -7.37; C -5.13 -1.56 9.50; Ru -5.16 1.56 -9.49; Ru -1.07 -0.77 11.37; Ru 1.63 -0.78 11.37; Ru 0.28 1.57 11.42; Ru -6.52 -0.78 -9.51; Ru 0.27 -0.01 -11.63; Ru -2.43 1.57 11.37; Ru 0.27 -3.12 11.37; Ru 2.98 1.57 11.37; Ru -2.44 0.00 -11.62; Ru -1.08 -2.33 -11.62; Ru -1.10 2.35 -11.62; Ru 1.61 -2.34 -11.62; Ru 1.63 2.35 -11.62; Ru 2.97 0.00 -11.62; Ru -3.78 -0.78 11.37; Ru -1.07 3.90 11.37; Ru -2.42 -3.12 11.42; Ru 4.34 -0.77 11.37; C -7.83 0.00 9.54; Ru -3.78 2.35 -11.63; Ru -3.80 -2.34 -11.63; Ru -5.13 1.56 11.42; Ru -5.14 -0.01 -11.63; Ru 5.67 -0.01 -11.63; Ru -6.47 -0.77 11.37; Ru -7.85 0.00 -11.62"}, "run_times": ["relaxations with the learned potential PET-MAD, which propose the guest's sites, 3 runs (96 to 156 atoms): 58 to 230 s each on 16 vCPUs (AMD EPYC, Intel Xeon).", "r²SCAN relaxation, 13 runs (96 to 157 atoms): 108 to 1,531 s each on 8 vCPUs (AMD EPYC, Intel Xeon).", "r²SCAN single point, with a search for lower electronic states, in the DFT code, 2 runs (96 to 156 atoms): 428 to 923 s each on 16 vCPUs (AMD EPYC).", "r²SCAN single point, with a search for lower electronic states, in the DFT code (97 atoms): 39 s on one H100.", "r²SCAN single point, with a search for lower electronic states, in the DFT code, 10 runs (96 to 157 atoms): 32 to 125 s each on one H200.", "PBEsol stresses of the perfect crystal, for its lattice, in the DFT code (2 atoms): 13 s on 16 vCPUs (AMD EPYC).", "PBEsol single point, with a search for lower electronic states, in the DFT code, 2 runs (96 to 97 atoms): 361 to 550 s each on 8 vCPUs (AMD EPYC).", "RPBE stresses of the perfect crystal, for its lattice, in the DFT code (2 atoms): 13 s on 16 vCPUs (AMD EPYC).", "RPBE single point, with a search for lower electronic states, in the DFT code, 2 runs (96 to 97 atoms): 391 to 549 s each on 8 vCPUs (AMD EPYC).", "PBEsol single point, with a search for lower electronic states, in the DFT code, 6 runs (156 to 157 atoms): 35 to 91 s each on one H200.", "RPBE single point, with a search for lower electronic states, in the DFT code, 6 runs (156 to 157 atoms): 31 to 79 s each on one H200.", "r²SCAN relaxation, 5 runs (156 to 157 atoms): 29 to 109 s each on one H200."]}